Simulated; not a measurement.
{"film": "amorphous In–Ga–Zn oxide (In:Ga:Zn = 5:1:6)", "defect": "an added O₂ molecule", "series": "O₂ molecules in amorphous In–Ga–Zn oxide (In:Ga:Zn = 5:1:6), from site to site", "method": "Plane-wave PAW DFT in our DFT code, at the one k-point (¼, ¼, ¼) and at the film's own fixed lattice. r²SCAN found the structures, with the middle of a smooth cutoff at 330 eV in the searches and then at 540 eV. HSE06, DD-PBE0 and HISS are single points at those structures, at 510 eV. DD-PBE0 has 1/ε∞ = 0.256 of exact exchange, by the film's calculated ε∞, and HISS is a double range-separated hybrid. An even number of electrons was relaxed without spin, and then tested for a lower magnetic state in r²SCAN, but not in the hybrids. \"HSE06, relaxed\" is no single point, but has each structure converged again in HSE06. At each charge DFT relaxed starting structures about the site. Where a first round of those gave a form of the wanted sort, with an even number of electrons, a learned potential proposed more. The lowest form of that sort was taken, which needn't be the lowest in the cell. Where hops were searched, it then settled, step by step, into any lower minimum that it reaches with its charge kept, either over less than 0.2 eV or, if that minimum is no hop away, by a way no higher than its lowest hop. The film wasn't annealed about it. The two added O stay bonded: as a molecule at 0, a superoxide at −1 and a peroxide at −2. Unlike other even forms, the molecule was relaxed with spin, as a triplet, and has to keep at least 1.4 of its spin of 2 on its own atoms. Two separate added O may lie lower, and so may the charge −4, as two oxide ions. The first starts lay within about 3.5 Å of the chosen O, and were followed wherever they relaxed to. No dispersion correction was added, which would lower a molecule's energy in the film. Its turning and rattling are treated as harmonic vibrations, which is crude in a wide void. A formation energy has the Fermi level at the same method's conduction edge, counts O from ½O₂ at rest, and has Kumagai and Oba's correction for a charge's images. A level (q/q′) is the Fermi level at which those charges' lowest forms tie. Unless they say otherwise, levels are counted from the same method's conduction edge in the perfect cell, with its atoms at rest, so a positive one is in the band. The valence edge is that cell's highest filled level, and a level under it means that the holes would rather be in the band. Two charges' forms may lie at different places, and what is calculated from both then includes the energy of that move. The edges are from a 2×2×2 mesh through Γ. Electrons that spread over more than a quarter of the atoms are the band's, and give no value. Atoms' charges and spins, lengths and harmonic wavenumbers are r²SCAN's, the last with all but the defect's own atoms held. A free energy adds the ideal gases, those atoms' modes and an O₂'s spin states, less the chosen O's three modes for each O of the film that those atoms include or replace, and no other change in the film's vibrations or edges. To see whether the glass itself had relaxed, each of r²SCAN's forms was undone and relaxed, which can miss a gain. A form one hop away wasn't, and may include one. It's the end of a hop that was recorded, and others may end lower. In, Ga and Zn count as bonded to O, F or N within 2.65, 2.35 and 2.5 Å, and to Cl within 0.35 more. Two anions are bonded within 2.1 Å, or 2.3 with Cl. A metal's count of O leaves out an added O₂. Its bond to O is broken or made if it passes that length by 0.15 Å on both sides. Coordinates are in Å from the middle of the defect's anions, or from the O that has most of a lone hole, as are a form's distances to the chosen site and to other forms. The film's change leaves out any atom that is added or taken out, with its bonds.", "film's_making": "The film is modelled by 7 cubic, periodic and stoichiometric cells of 162 atoms, with no surface and no hydrogen of their own. A learned potential cooled each from a melt, at 10 K/ps from 1,900 to 700 K, at no pressure. 1 more of this film's cells was dropped for beginning to crystallise. r²SCAN relaxed the cells to zero pressure, though a cube keeps a shear stress of about 1 GPa, and aged them: it put a vacancy (neutral, and +2) or a proton at each O, or a hydride beside each metal atom, relaxed, undid that and relaxed again, and kept any form that was over 0.04 eV lower with no O–O or metal–metal bond. A wider search can still find lower ones. A sputtered or ALD film isn't made so, and its structure may differ.", "known_errors": "At 30 sites of ten such defects in three compositions, r²SCAN's search was repeated with up to twice the starts and other random shakes. Of their 55 forms, 51 kept their energy within 0.05 eV. The other four differed by 0.3 to 0.5 eV (20 to 35% of r²SCAN's mean gap), two each way, so a search can miss a lower form. In cells four times as large, relaxed again in r²SCAN at the lower cutoff and with no new search, 55 formation energies moved by 0.13 eV, and 39 levels by 0.12 (root mean squares; both about 9% of that gap). Those of charged added O, of two holes and of two trapped electrons moved by up to 0.5. At the same structures, 16 r²SCAN levels differed in VASP by 0.04 eV, and 47 formation energies by 0.08 (root mean squares; 3 and 6% of that gap). From each method's conduction edge, 27 two-electron levels of added O, and of N, F or Cl in an O's place, lay on average 0.60 eV higher in r²SCAN than in the RPA with G₀W₀'s edge, and 0.42 higher in HSE06 (20 and 14% of G₀W₀'s gap). DD-PBE0's and HISS's differed from the RPA's by 2 and 4% of it (root mean squares).", "lab_check": "No energy or level of this defect in an amorphous film was compared with a measurement, so those and their trends with composition are unchecked. We found no sound measured energy of a peroxide of In, Ga or Zn. In crystals, the enthalpies of making Li₂O₂, SrO₂ and BaO₂ from their metals' oxides and O₂ were compared with measured ones, at 298 K and with r²SCAN's harmonic modes. HSE06's were too high by 0.29 eV for each added O (a root mean square; 49% of their size), which misses our bar of 0.2 eV, DD-PBE0's by 49%, HISS's by 41% and r²SCAN's by 27%. HSE06's changes between metals were off by 17% of the measured changes, within our bar of 50%. HSE06's gap of amorphous InGaZnO₄ is 21% under measured ones, and DD-PBE0's and HISS's are 8 to 9% over.", "cell": {"atoms": "In30 Ga6 Zn36 O90", "side_Å": 12.76, "film's_density_g/cm³": 6.14}, "site": "cell 2, site 90, an O that was chosen beside its cell's widest void", "cell's_gap_eV": {"r²SCAN": 1.1, "HSE06": 2.17, "DD-PBE0": 2.92, "HISS": 3.07, "HSE06, relaxed": 2.24}, "calculated_static_permittivity_in_the_correction": 13.6, "charges": [{"charge": "0", "starting_structures": "28, of which 3 shared their charge with a band, or had another spin on the molecule", "it_is": "a triplet O₂ molecule", "bonds": ["O–O at 1.232 Å"], "its_anions": [{"atom": "O", "its_metals_(and_how_many_O_each_has)": "Zn at 2.27 Å (4 O)", "Bader_charge_e": -0.17, "spin": 0.78}, {"atom": "O", "its_metals_(and_how_many_O_each_has)": "none", "Bader_charge_e": -0.07, "spin": 0.89}], "from_the_chosen_site_Å": 1.96, "film's_change": {"furthest_move": "O by 0.78 Å", "move_over_0.5_Å": "1 O", "bonds_broken": "1 Zn–O", "bonds_made": "1 Zn–O"}, "its_own_atoms'_wavenumbers_cm⁻¹": [1377, 243, 191, 167, 157, 81], "formation_energy_eV": {"r²SCAN": 0.57, "HSE06": 1.17, "DD-PBE0": 1.17, "HISS": 1.16, "HSE06, relaxed": 1.11}, "to_add_for_a_free_energy_eV": {"against": "0.2 bar of O₂", "100 °C": 0.63, "250 °C": 0.86}}, {"charge": "−1", "starting_structures": "14, of which 1 shared their charge with a band, or had another spin on the molecule", "it_is": "a superoxide ion", "bonds": ["O–O at 1.325 Å"], "its_anions": [{"atom": "O", "its_metals_(and_how_many_O_each_has)": "Ga at 2.10 Å (4 O), In at 2.46 Å (5 O)", "Bader_charge_e": -0.42, "spin": 0.43}, {"atom": "O", "its_metals_(and_how_many_O_each_has)": "Zn at 2.10 Å (4 O), Zn at 2.30 Å (4 O)", "Bader_charge_e": -0.41, "spin": 0.44}], "from_the_chosen_site_Å": 2.39, "film's_change": {"furthest_move": "O by 0.59 Å", "move_over_0.5_Å": "2 O", "bonds_made": "1 Zn–O"}, "its_own_atoms'_wavenumbers_cm⁻¹": [1153, 422, 302, 234, 204, 177], "highest_filled_Kohn–Sham_level,_where_it's_over_the_valence_edge_and_lies_at_the_defect,_from_the_conduction_edge_eV": {"r²SCAN": -0.63, "HSE06": -1.82, "DD-PBE0": -2.58, "HISS": -2.79, "HSE06, relaxed": -1.69}, "formation_energy_eV": {"r²SCAN": 0.14, "HSE06": 0.48, "DD-PBE0": 0.15, "HISS": 0.07, "HSE06, relaxed": 0.42}, "of_which_the_images'_correction_in_r²SCAN_eV": 0.08, "to_add_for_a_free_energy_eV": {"against": "0.2 bar of O₂", "100 °C": 0.71}}, {"charge": "−2", "starting_structures": "40", "it_is": "a peroxide ion", "bonds": ["O–O at 1.517 Å"], "its_anions": [{"atom": "O", "its_metals_(and_how_many_O_each_has)": "Zn at 2.07 Å (4 O), In at 2.29 Å (4 O), Zn at 2.44 Å (4 O)", "Bader_charge_e": -0.72}, {"atom": "O", "its_metals_(and_how_many_O_each_has)": "In at 2.15 Å (4 O), In at 2.23 Å (5 O), In at 2.56 Å (5 O)", "Bader_charge_e": -0.73}], "from_the_chosen_site_Å": 1.59, "film's_change": {"furthest_move": "O by 1.01 Å", "move_over_0.5_Å": "4 O, 1 In and 2 Zn", "bonds_broken": "1 In–O and 4 Zn–O", "bonds_made": "4 Zn–O"}, "its_own_atoms'_wavenumbers_cm⁻¹": [840, 482, 335, 300, 252, 206], "highest_filled_Kohn–Sham_level,_where_it's_over_the_valence_edge_and_lies_at_the_defect,_from_the_conduction_edge_eV": {"HSE06, relaxed": -1.53}, "formation_energy_eV": {"r²SCAN": 0.01, "HSE06": 0.1, "DD-PBE0": -0.58, "HISS": -0.91, "HSE06, relaxed": 0.02}, "of_which_the_images'_correction_in_r²SCAN_eV": 0.25, "to_add_for_a_free_energy_eV": {"against": "0.2 bar of O₂"}}], "between_the_charges'_forms_in_r²SCAN_Å": {"0 and −1": 0.8, "0 and −2": 0.5, "−1 and −2": 1.2}, "levels_from_the_conduction_edge_eV": {"(0/−2)": {"r²SCAN": -0.28, "HSE06": -0.54, "DD-PBE0": -0.87, "HISS": -1.04, "HSE06, relaxed": -0.55}, "(0/−1)": {"r²SCAN": -0.43, "HSE06": -0.69, "DD-PBE0": -1.02, "HISS": -1.09, "HSE06, relaxed": -0.69}, "(−1/−2)": {"r²SCAN": -0.14, "HSE06": -0.39, "DD-PBE0": -0.72, "HISS": -0.98, "HSE06, relaxed": -0.41}}, "correlation_energy_U,_the_second_electron's_level_less_the_first's_eV": {"r²SCAN": 0.3, "HSE06": 0.3, "DD-PBE0": 0.3, "HISS": 0.12, "HSE06, relaxed": 0.28}, "stablest_of_these_charges_at_the_conduction_edge,_before_any_hop": {"r²SCAN": "−2", "HSE06": "−2", "DD-PBE0": "−2", "HISS": "−2", "HSE06, relaxed": "−2"}, "those_methods_agree_on_it": true, "note_on_the_runs": "A run of rough relaxations has up to four, with the time of all and the steps of the longest.", "run_times": ["rough r²SCAN relaxations of a search, in our DFT code, 8 runs (162 to 164 atoms): 50 to 1,887 s each on 8 vCPUs (AMD EPYC, Intel Xeon).", "rough r²SCAN relaxations of a search, in our DFT code, 28 runs (162 to 164 atoms): 98 to 2,437 s each on 4 vCPUs (AMD EPYC, Intel Xeon).", "relaxations with a learned potential, and not DFT, 2 runs (164 atoms): 8 s each on one shared H100.", "r²SCAN relaxation and single point, in our DFT code (164 atoms): 732 s on 16 vCPUs (Intel Xeon).", "single points in HSE06, DD-PBE0, HISS, with the search for lower states, in our DFT code, 3 runs (164 atoms): 41 to 176 s each on one H100.", "HSE06 relaxation and single point, in our DFT code, 3 runs (164 atoms): 34 to 78 s each on one H100.", "r²SCAN force constants by finite differences, in our DFT code, 4 runs (162 to 164 atoms): 249 to 815 s each on 8 vCPUs (AMD EPYC, Intel Xeon).", "r²SCAN relaxation and single point, in our DFT code, 3 runs (162 to 164 atoms): 148 to 432 s each on 8 vCPUs (AMD EPYC, Intel Xeon).", "the molecule O₂ in each method, in our DFT code (2 atoms): 66 s on one H200.", "single points in HSE06, DD-PBE0, HISS, with the search for lower states, in our DFT code (162 atoms): 48 s on one H200.", "HSE06 relaxation and single point, in our DFT code (162 atoms): 25 s on one H200.", "single points in r²SCAN, HSE06, DD-PBE0, HISS, with the search for lower states, in our DFT code (162 atoms): 124 s on one H200.", "single points in HSE06, with the search for lower states, in our DFT code (162 atoms): 35 s on one H200."]}